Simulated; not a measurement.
{"formula": "MgHfZr2", "space_group": "R-3m", "property": "relaxed structure and formation energy", "method": {"name": "r²SCAN", "program": "dft", "known_error": "On alloys and other crystals with few anions or none in our tests, it missed measured formation enthalpies by 0.05 eV per atom and volumes by 1.5% on average. Its competing phases and elements may have used any of our builds. Put on one zero, their energies agreed within 0.13 meV per atom in nine of ten, but about one magnetic run in fifty ended in another state."}, "notes": ["A learned potential took the relaxation's first steps, and DFT finished it. No distortion of lower symmetry was looked for, except any that an order of spins or orbitals brings, so the crystal may be unstable against one.", "The values with spin–orbit coupling rest on a further run, with no atom moved. All the others leave it out.", "The hull is built from a list of measured and predicted phases of these elements, in the same method. Most of those were relaxed by a learned potential and then loosely by DFT, which in a few left the potential's cell as it was.", "In our tests the cohesive energies of 22 transition metals missed by 0.4 eV per atom on average, and a compound carries its elements' errors in proportion.", "The states at the Fermi level are averaged over about 0.1 eV.", "The formation energy is relative to hcp Mg, hcp Hf and ω-Zr (lower in r²SCAN than its usual form).", "Our list of phases has no other structure of this formula, so none was compared."], "values": {"formation_energy_eV_per_atom": 0.057, "energy_above_hull_meV_per_atom": 82, "cohesive_energy_eV_per_atom": 4.81, "band_gap_eV": 0.0, "states_at_fermi_level_per_eV_per_atom": 1.05, "unenhanced_sommerfeld_coefficient_mJ_per_K2_per_mol_of_atoms": 2.49, "density_g_per_cm3": 6.92, "volume_Å3_per_atom": 23.11, "magnetic_order": "none", "formation_energy_with_spin_orbit_eV_per_atom": 0.054, "band_gap_with_spin_orbit_eV": 0.0, "states_at_fermi_level_with_spin_orbit_per_eV_per_atom": 1.05, "dimensions_of_bonding": 3, "is_polar": false, "nearest_neighbours_Å": {"Hf–Zr": 3.13, "Mg–Mg": 3.19}, "neighbours": {"Mg": "6 Mg at 3.19 Å and 6 Zr at 3.27 Å [cuboctahedron]", "Hf": "6 Zr at 3.13 Å and 6 Hf at 3.19 Å [cuboctahedron]", "Zr": "3 Hf at 3.13 Å, 6 Zr at 3.19 Å and 3 Mg at 3.27 Å [cuboctahedron]"}, "lowest_mixture_of_other_formulas": [{"formula": "Mg2HfZr2", "space_group": "I4/mmm", "share_of_atoms": 0.625, "formation_energy_eV_per_atom": -0.023, "structure_is_from": "Alexandria"}, {"formula": "HfZr2", "space_group": "P6/mmm", "share_of_atoms": 0.375, "formation_energy_eV_per_atom": -0.03, "structure_is_from": "OQMD"}], "energy_above_that_mixture_meV_per_atom": 82}, "structure": {"cell": {"a": 3.195, "c": 31.375}, "sites": [["Mg", "3a", 0, 0, 0], ["Hf", "3b", 0, 0, 0.5], ["Zr", "6c", 0, 0, 0.2474]], "relaxed_in": "r²SCAN", "before_relaxation": {"source": "a calculated one from the Alexandria database", "space_group": "R-3m", "cell": {"a": 3.196, "c": 31.335}, "sites": [["Mg", "3a", 0, 0, 0], ["Hf", "3b", 0, 0, 0.5], ["Zr", "6c", 0, 0, 0.2475]]}}, "notes_on_the_results": {"notes": ["No lower state came from starting with parallel or opposed spins."]}, "run_times": {"relaxation_and_ground_state": ["The learned potential PET-MAD, first guess at the structure, which DFT may not use (4 atoms): 15 s on 4 vCPUs (Intel Xeon).", "r²SCAN single point, 12 runs: from 5 s (4 atoms, 98 k-points, spin-polarised) to 21 s (8 atoms, 256 k-points, spin-polarised, light settings) on 4 vCPUs (Intel Xeon), summing to 2.2 min.", "r²SCAN single point, 4 runs (8 atoms, spin-polarised, light settings): from 8 s (256 k-points) to 15 s (216 k-points) on 16 vCPUs (Intel Xeon), summing to 43 s.", "r²SCAN relaxation (4 atoms, 432 k-points, 5 steps): 9 s on 4 vCPUs (Intel Xeon).", "r²SCAN relaxation (4 atoms, 2,646 k-points, 5 steps): 11 s on 16 vCPUs (Intel Xeon).", "r²SCAN single point with band energies (4 atoms, 432 k-points, bands at 276 k-points): 15 s on 4 vCPUs (Intel Xeon).", "r²SCAN single point with density of states (4 atoms, 2,000 k-points): 16 s on 4 vCPUs (Intel Xeon).", "r²SCAN+SOC single point with density of states (4 atoms, 2,000 k-points): 25 s on 16 vCPUs (Intel Xeon).", "Together these used 34 vCPU-minutes."]}}